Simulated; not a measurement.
{"formula": "Bi2CrSe4", "space_group": "C2/m", "property": "electric field gradients and quadrupole couplings", "method": {"name": "r²SCAN+rVV10", "program": "dft", "known_error": "In our tests on 74 crystals, none a known magnet or with a U, 83 quadrupole couplings lay typically 10% from the measured ones, but small ones can be far off, and in four salts with nearly degenerate d orbitals Fe's Mössbauer splittings were mostly 1.6 to 3 times too large."}, "notes": ["The gradients are for atoms at rest. Vzz is the tensor's principal value of largest size. A coupling is the size of eQVzz/h, for the isotope's tabulated quadrupole moment Q (Stone, IAEA, INDC(NDS)-0833, 2021, and for Bi arXiv:2503.19488). A site's number counts its element's sites in the structure's order. The gradients are calculated with harder PAW data than usual, which can change the gradients at elements other than Bi by about a tenth.", "Spin–orbit coupling is left out, which can move the gradients at and beside Bi. In our tests it moved some heavy elements' by next to nothing, and Bi's in Bi₂Se₃ by over half.", "The gradients are those of the magnetic state, whose order, uneven filling of the orbitals or slight distortion can give a site a gradient or an asymmetry that the structure's symmetry forbids. Where it makes a site's atoms differ, the largest is given. An NQR line leaves out the hyperfine field of that order, which would split it.", "The remaining notes are on the crystal's structure and ground state.", "Without a U, r²SCAN+rVV10 can turn an insulating sulfide or selenide with moments into a metal, as r²SCAN did GaV₄S₈ in our tests, though most such metals had no gap in HSE06 either.", "r²SCAN+rVV10 can give a metal moments that are too large, or that the real one lacks, and can choose the wrong order."], "values": {"sites": {"Bi1": {"Vzz_1e21_V_per_m2": 4.88, "asymmetry": 0.38, "Vzz_axis": "at 24° to its shortest bond (to Se)", "isotope": "209Bi", "quadrupole_coupling_size_MHz": 49.8, "highest_NQR_line_MHz": 8.2}, "Bi2": {"Vzz_1e21_V_per_m2": -18.8, "asymmetry": 0.02, "Vzz_axis": "at 18° to its shortest bond (to Se)", "isotope": "209Bi", "quadrupole_coupling_size_MHz": 192, "highest_NQR_line_MHz": 32.1}, "Cr1": {"Vzz_1e21_V_per_m2": 2.17, "asymmetry": 0.28, "isotope": "53Cr", "quadrupole_coupling_size_MHz": 7.88, "highest_NQR_line_MHz": 3.99}, "Cr2": {"Vzz_1e21_V_per_m2": 3.8, "asymmetry": 0.11, "isotope": "53Cr", "quadrupole_coupling_size_MHz": 13.8, "highest_NQR_line_MHz": 6.91}, "Se1": {"Vzz_1e21_V_per_m2": -10.8, "asymmetry": 0.33}, "Se2": {"Vzz_1e21_V_per_m2": -11.6, "asymmetry": 0.09}, "Se3": {"Vzz_1e21_V_per_m2": 10.3, "asymmetry": 0.13}, "Se4": {"Vzz_1e21_V_per_m2": 3.53, "asymmetry": 0.37}}}, "structure": {"cell": {"a": 13.061, "b": 4.071, "c": 15.099, "beta": 115.62}, "sites": [["Bi", "4i", 0.2178, 0, 0.3714], ["Bi", "4i", 0.3488, 0, 0.141], ["Cr", "2a", 0, 0, 0], ["Cr", "2c", 0, 0, 0.5], ["Se", "4i", 0.0137, 0, 0.1723], ["Se", "4i", 0.1617, 0, 0.6755], ["Se", "4i", 0.346, 0, 0.9568], ["Se", "4i", 0.4049, 0, 0.5576]], "relaxed_in": "r²SCAN+rVV10", "starting_structure": "a guess, made by putting other elements into another crystal's structure, and relaxing or resizing it with learned potentials"}, "ground_state": {"method": "r²SCAN+rVV10", "program": "dft", "energy_above_hull_meV_per_atom": 59, "magnetic_order": "ferromagnetic"}, "notes_on_the_results": {"notes": ["By Löwdin's projections, Bi1's p orbital along the axis of Vzz holds 0.77 electrons, and the two across it 0.78 each on average; Bi2's p orbital along the axis of Vzz holds 0.82 electrons, and the two across it 0.77 each on average. These counts move charge from anions to cations, so they compare only between sites with like neighbours, and to about 0.03 electron. In our tests an imbalance of under 0.2 electron followed the gradient poorly.", "At Cr1, Cr2, Se1, Se2, Se3 and Se4, a coarser mesh of k-points may change the gradient by up to a quarter, or by 0.04 × 10²¹ V/m² where it is small.", "The remaining notes are on the crystal's structure and ground state.", "Spin–orbit coupling takes the ground state's density of states at the Fermi level from 0.15 to 0.23 per eV per atom."]}, "run_times": {"this_property": ["r²SCAN+rVV10 single point with electric field gradients (14 atoms, 735 k-points, spin-polarised, 800 eV cutoff): 5.0 min on 32 vCPUs (AMD EPYC).", "r²SCAN+rVV10 single point with electric field gradients (14 atoms, 288 k-points, spin-polarised, 800 eV cutoff): 3.8 min on 16 vCPUs (AMD EPYC).", "r²SCAN+rVV10 single point (14 atoms, 320 k-points, spin-polarised): 84 s on 16 vCPUs (AMD EPYC).", "Together these used 4.1 vCPU-hours."]}}